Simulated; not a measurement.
{"formula": "C4H14CdCl4N2", "space_group": "P2_1/c", "property": "surface energy and band edges", "of": {"face": "(0 0 1)", "termination": "H (out of HCl), with Cl (out of HCl) at 0.28 Å and H at 0.76 Å beneath it as cut"}, "method": {"name": "r²SCAN+rVV10 on a slab, with HSE06 for the band edges that are marked so", "program": "dft", "known_error": "In our tests on ten faces, ionisation energies were on average 0.4 eV off in HSE06 and 0.8 in r²SCAN, and up to 1.1 and 1.7 too low (MgO), and seven faces' affinities 0.3 and 0.4 eV off on average, and up to 0.9 and 1.2; the surface energy is untested."}, "notes": ["Layers, chains or molecules can stay where the learned potential left them, with forces under the limit, so the outer atoms' moves are unsure.", "The cut isn't flat, but goes round some atoms.", "The cut breaks 2.8 Cd–Cl (2.69 Å) bonds per nm², for the two new faces together.", "The slab is bare and stoichiometric. A learned potential (PET-OMat) chose its cut and starting positions, from which r²SCAN+rVV10 relaxed it, with its middle held. A reconstruction may have been missed.", "The remaining notes are on the crystal's structure and ground state.", "The gap in r²SCAN+rVV10 is typically 20 to 30% too narrow, by our tests."], "values": {"surface_energy_J_per_m2": 0.23, "ionisation_energy_eV": 7.13, "electron_affinity_eV": 3.01, "ionisation_energy_hse06_eV": 7.63, "electron_affinity_hse06_eV": 2.74, "gap_at_face_eV": 4.12, "tensile_surface_stress_averaged_over_directions_N_per_m": 0.1, "outer_atoms_move_out_from_slab_middle_A": {"H": -0.03}}, "structure": {"cell": {"a": 9.315, "b": 7.538, "c": 7.639, "beta": 102.44}, "sites": [["N", "4e", 0.2275, 0.0337, 0.567], ["H", "4e", 0.1587, 0.4626, 0.1552], ["H", "4e", 0.1696, -0.0228, 0.4502], ["H", "4e", 0.2512, 0.165, 0.5439], ["H", "4e", 0.3197, 0.7051, 0.168], ["H", "4e", 0.4135, 0.5145, 0.2701], ["H", "4e", 0.4041, 0.6405, 0.8864], ["H", "4e", 0.4532, 0.1864, 0.4281], ["Cd", "2a", 0, 0, 0], ["C", "4e", 0.3608, 0.5746, 0.1426], ["C", "4e", 0.4637, 0.5877, 0.0149], ["Cl", "4e", 0.0361, 0.7384, 0.7678], ["Cl", "4e", 0.2735, 0.0519, 0.0604]], "relaxed_in": "r²SCAN+rVV10", "starting_structure": "a measured one from the Crystallography Open Database", "slab": {"atoms": 150, "thickness_A": 22.4, "surface_cell": {"a": 7.54, "b": 9.32, "gamma": 90.0}}}, "ground_state": {"method": "r²SCAN+rVV10", "program": "dft", "energy_above_hull_meV_per_atom": 48, "magnetic_order": "none"}, "notes_on_the_results": {"notes": ["Another cut of this face gives 0.25 J/m²."]}, "run_times": {"this_property": ["The learned potential PET-OMat, first guess at the structure, which DFT may not use (50 atoms): 22 s on 4 vCPUs (AMD EPYC).", "The learned potential PET-OMat, screening and relaxations of candidate slabs, 4 runs: from 6.2 min (at most 128 atoms, 1 face) to 30 min (at most 200 atoms, 5 faces) on 16 vCPUs (AMD EPYC), summing to 58 min.", "r²SCAN+rVV10 relaxation in a fixed cell, 8 runs (cell with vacuum): from 38 s (100 atoms, 4 k-points, 6 steps) to 70 s (150 atoms, 6 k-points, 8 steps) on 16 vCPUs (AMD EPYC), summing to 7.2 min.", "r²SCAN+rVV10 single point, 19 runs: from 10 s (50 atoms, 36 k-points) to 4.5 min (150 atoms, 36 k-points, cell with vacuum) on 16 vCPUs (AMD EPYC), summing to 14 min.", "r²SCAN+rVV10 single point with band energies, 6 runs: from 7 s (50 atoms, 12 k-points, bands at 1 k-point) to 93 s (150 atoms, 9 k-points, bands at 17 k-points, cell with vacuum) on 16 vCPUs (AMD EPYC), summing to 6.2 min.", "HSE06 single point with band energies (50 atoms, 12 k-points, bands at 3 k-points): 25 s on 16 vCPUs (AMD EPYC).", "HSE06 single point, 4 runs (100 atoms, 4 k-points, cell with vacuum): 65 to 90 s each on 16 vCPUs (AMD EPYC), summing to 5.0 min.", "Together these used 24 vCPU-hours.", "These runs were for 5 cuts of its faces together."]}}